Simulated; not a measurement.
{"formula": "Y2IrGa2", "space_group": "C2/m", "property": "orbital make-up of the electronic states", "method": {"name": "r²SCAN, with Löwdin's projections of the states", "program": "our DFT code", "known_error": "In our tests on 61 crystals, our DFT code and VASP agreed within 0.05 eV on a centre and 1 point on a share nine times in ten, but another choice of orbitals often changes a share by 10 to 60% of itself, and typically moves a centre by 0.1 eV, or by 0.3 for an early metal's d and 0.7 for a metal's p."}, "notes": ["Our DFT code projects the states on free atoms' orbitals, made orthogonal by Löwdin's method, and our own script averages over energy, so counts and shares are approximate.", "A shell's centre is the mean energy of the middle 80% of its filled states, over all its element's atoms, and its marks are the means around their 10% and 90% points. Its count includes its share of the bonds, so a formally empty shell has one too.", "Energies are from the Fermi level, and states are counted down to −12 eV, or −17 for Y 4d, Ga 4s and Ga 4p. A shell may have gaps between its marks, so its centre is a mean and needn't be a level. Weight in a distant band can pull a mark far out, and the centre too.", "Densities of states are of both spins, and are converged to about 5%, except beside narrow peaks and in dips. Those at the Fermi level are averaged over about 0.1 eV, so beside a steep edge they take in its tail.", "The rest of the states lies in shells that aren't named, such as most elements' outer s, or in no orbital, as between the atoms. Most metals' empty p shells aren't projected on, so their neighbours' counts and shares take in part of that weight.", "The d shell of Y is wide enough to take in part of the neighbours' states, so its weight in the filled states and at the Fermi level can be too high.", "These states are calculated without spin–orbit coupling, which would split Ir 5d."], "values": {"filled_shells": {"Y 4d": {"electrons_per_atom": 1.9, "centre_eV": -2.07, "lower_mark_eV": -6.1, "upper_mark_eV": -0.3}, "Ir 5d": {"electrons_per_atom": 8.0, "centre_eV": -2.57, "lower_mark_eV": -4.2, "upper_mark_eV": -1.2}, "Ga 4s": {"electrons_per_atom": 1.1, "centre_eV": -6.57, "lower_mark_eV": -8.3, "upper_mark_eV": -2.5}, "Ga 4p": {"electrons_per_atom": 2.4, "centre_eV": -2.33, "lower_mark_eV": -5.4, "upper_mark_eV": -0.4}}, "states_at_the_fermi_level_per_eV_per_atom": 0.48, "mean_states_per_eV_per_atom_in_ranges_from_the_fermi_level": {"−1.5 to 0 eV": 0.67, "−0.3 to 0 eV": 0.65, "0 to 0.3 eV": 0.38, "0 to 1.5 eV": 0.56}, "shares_at_the_fermi_level_percent": {"Y 4d": 45, "Ga 4p": 33, "Ir 5d": 14, "Ga 4s": 2, "the rest": 6}, "states_at_the_fermi_level_per_eV_per_atom_of_its_element": {"Y 4d": 0.54, "Ir 5d": 0.33, "Ga 4s": 0.021, "Ga 4p": 0.4}}, "structure": {"cell": {"a": 10.854, "b": 4.243, "c": 10.328, "beta": 117.43}, "sites": [["Y", "4i", 0.0048, 0, 0.3293], ["Y", "4i", 0.1871, 0, 0.1192], ["Ir", "4i", 0.2755, 0, 0.647], ["Ga", "4i", 0.3543, 0, 0.445], ["Ga", "4i", 0.4819, 0, 0.1157]], "relaxed_in": "r²SCAN", "starting_structure": "a calculated one from the Alexandria database"}, "ground_state": {"method": "r²SCAN", "program": "our DFT code", "energy_above_hull_meV_per_atom": 12, "magnetic_order": "none"}, "notes_on_the_results": {"notes": ["Within 1.5 eV of the Fermi level the density of states, per eV and atom and averaged over about 0.1 eV, is highest (0.84) at +1.05 eV. Within 1.5 eV of the Fermi level it is lowest (0.36) at +0.15 eV."]}, "run_times": {"this_property": ["Our DFT code, r²SCAN single point with density of states (10 atoms, 9×9×9 k-mesh, 17×17×17 k-mesh for the density of states): 1.9 min on 16 vCPUs (AMD EPYC)."]}}